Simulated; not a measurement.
{"what": "The passage of one In atom through graphene with a six-atom hole (one ring) whose 6 rim atoms each carry one H.", "series": ["Metals through graphene with a six-atom hole (one ring) whose 6 rim atoms each carry one H (the metal changes)", "In through openings in graphene (the opening changes)", "In through sheets with a six-atom hole (one ring) whose 6 rim atoms each carry one H (the sheet changes)"], "method": "Plane-wave PAW DFT in our DFT code, with a smooth cutoff about 510 eV, Gaussian smearing of 0.05 eV, a dipole correction and a search for lower electronic states at each minimum and top. Structures, and every value that names no other method, are from r²SCAN+rVV10 on a shifted 2×2 k-mesh, at its own lattice constant. The values of HSE06+rVV10, rev-vdW-DF2, RPBE are single points at those structures, and not their own minima or saddles. HSE06's rVV10 has our DFT code's own fitted damping. RPBE has no dispersion. Each value under energies includes the change that r²SCAN+rVV10 gave on a shifted 4×4 k-mesh. The periodic cell is neutral, with one guest, and the sheet free-standing, with no substrate, metal film or field. Energies are static, with no zero-point or thermal terms, and with collinear spin and no spin–orbit coupling.", "search": "The learned potential PET-MAD-S 1.6 proposed the structures: it dropped the atom on up to ten spots of each face (or of one, where they're alike) and put it at 16 random places in the sheet, all within 3.4 Å of the defect's middle, and relaxed 6 ways through, of which 2 had their minima relaxed in DFT. The minima and tops given here were then relaxed in r²SCAN+rVV10, with every atom free and the cell fixed, the tops by a climbing elastic band. The atom was also dropped into the widest channel in r²SCAN+rVV10 itself. The path is the lowest over all those hops, which may be joined through copies by symmetry. Hops that looked far lower than the highest weren't climbed. No path was tried on which the atom stays behind in place of one of the sheet's, so a lower route may exist.", "lab_check": "The barriers are unchecked, as we found no measured one for a metal's passage through a known opening. Against related measurements, mostly on supported sheets or bulk crystals, r²SCAN+rVV10 missed two of our marks. Taking a top under the free atom's energy plus 0.3 eV as passable, it gave 4 of 5 reported outcomes (3 of them inferred with DFT's help), but not the only one that was blocked, Au at bilayer silica. For K on graphene it gave a binding 46% (0.46 eV) stronger, and a height just over 7% lower, than those on graphite, against marks of 25% and 7%. It met our marks on 6 bond lengths in graphene's holes (1.2% off on average; 4 are EXAFS fits of N-doped carbon powders) and on adatoms' sites and magnetism (5 of 6 right, but not Co's site).", "known_errors": "The search can miss a lower path or minimum. A second one, with other random starts and twice the effort, moved 5 of 58 random cases' barriers by over 0.1 eV: one down by 0.4 eV (53%), and four up by 8 to 14%. Another learned potential led DFT to a barrier over 0.1 eV lower in 2 of 27 (by 4 to 5%), and to such a deeper minimum in 1 of 28 (by 7% of its binding). Cells about twice as large moved 10 barriers by 0.05 eV on average (1.5% of their mean, but 45% of the smallest), and their binding energies by up to 7%, though the cases that depend most on the k-mesh weren't among them. In 4 cases VASP, on the same structures, differed by up to 0.02 eV in the barrier (at most 8%) and up to 0.13 eV in the binding energy (29% of that one).", "definitions": "A minimum counts if the guest has pulled none of the sheet's atoms from its place and lies within 4.2 Å of the defect's axis, or else only where no other was found. A landing is the lowest such one that an atom dropped from that side relaxed into, which can lie within the sheet, or at which the proposed paths stopped at over 0.5 Å from the middle on that side, if the way from there has the same top. A barrier is the path's top over that landing, so it leaves out the energy to get away again afterwards. The binding energy is the free atom's and the empty sheet's, less that of the deepest minimum that counts, which needn't lie on the path. A height is over the sheet's middle plane, as that lies about the atom. The solid metal is tetragonal In.", "empty_sheet": {"cell": "C66H6", "unstrained_lattice_constant_A": 2.455, "faces_are_alike": true, "widest_straight_channel_radius_to_the_nuclei_A": 1.82, "buckling_A": 0.02, "cell_moment_muB": {"r²SCAN+rVV10": 0.0, "HSE06+rVV10": 0.0, "rev-vdW-DF2": 0.0, "RPBE": 0.0}, "work_function_of_the_upper_face_eV": 4.26, "about": "This is the lowest form that was found from starts near the plain cut. One whose atoms have hopped to other sites could be lower.", "largest_move_as_the_opening_relaxed_A": 0.13}, "free_atom_moment_muB": {"r²SCAN+rVV10": 1.0, "HSE06+rVV10": 1.0, "rev-vdW-DF2": 1.0, "RPBE": 1.0}, "energies": {"barrier_from_above_eV": {"r²SCAN+rVV10": 2.34, "HSE06+rVV10": 2.5, "rev-vdW-DF2": 2.29, "RPBE": 2.33}, "binding_energy_eV": {"r²SCAN+rVV10": 1.06, "HSE06+rVV10": 1.02, "rev-vdW-DF2": 1.05, "RPBE": 0.52}, "top_over_the_free_atom_eV": {"r²SCAN+rVV10": 1.28, "HSE06+rVV10": 1.48, "rev-vdW-DF2": 1.24, "RPBE": 1.8}, "deepest_minimum_over_the_solid_metal_eV": {"r²SCAN+rVV10": 1.58}, "top_over_the_solid_metal_eV": {"r²SCAN+rVV10": 3.92}, "deepest_minimum_over_an_adatom_on_the_perfect_sheet_eV": {"r²SCAN+rVV10": -0.12, "HSE06+rVV10": -0.08, "rev-vdW-DF2": -0.11, "RPBE": -0.16}, "top_over_an_adatom_on_the_perfect_sheet_eV": {"r²SCAN+rVV10": 2.22, "HSE06+rVV10": 2.42, "rev-vdW-DF2": 2.18, "RPBE": 2.17}}, "agreement": {"barrier_from_above": "The 4 functionals span 0.21 eV (9% of r²SCAN+rVV10's value), and agree on the sign.", "binding_energy": "The 4 functionals span 0.54 eV (51% of r²SCAN+rVV10's value), and agree on the sign.", "top_over_the_free_atom": "The 4 functionals span 0.56 eV (44% of r²SCAN+rVV10's value), and agree on the sign."}, "rates": {"about": "log₁₀ of the passages a second of an atom at the upper landing, by Arrhenius's law with an assumed, and not calculated, attempt frequency of 10¹³ per second. It leaves out getting away on the far side, and the atom's leaving by easier ways.", "at_100_C": {"r²SCAN+rVV10": -18.6, "HSE06+rVV10": -20.8, "rev-vdW-DF2": -17.9, "RPBE": -18.5, "spread_in_decades": 2.8}, "at_400_C": {"r²SCAN+rVV10": -4.5, "HSE06+rVV10": -5.7, "rev-vdW-DF2": -4.1, "RPBE": -4.4, "spread_in_decades": 1.6}}, "landing_from_above": {"height_A": 2.27, "nearest_neighbours_A": {"C": [2.71, 2.71, 2.74, 2.74]}, "guest_hirshfeld_moment_muB": 0.26, "guest_bader_charge_e": 0.51, "largest_move_of_a_sheet_atom_A": 0.51, "cell_moment_muB": {"r²SCAN+rVV10": 1.0, "HSE06+rVV10": 1.0, "rev-vdW-DF2": 0.0, "RPBE": 0.0}, "work_function_of_the_upper_face_eV": 3.67}, "top_of_the_path": {"height_A": 0.08, "nearest_neighbours_A": {"H": [2.14, 2.14, 2.28, 2.3], "C": [2.51, 2.68]}, "guest_hirshfeld_moment_muB": 0.32, "guest_bader_charge_e": 0.53, "largest_move_of_a_sheet_atom_A": 1.38, "cell_moment_muB": {"r²SCAN+rVV10": 1.0, "HSE06+rVV10": 1.0, "rev-vdW-DF2": 1.0, "RPBE": 1.0}, "work_function_of_the_upper_face_eV": 3.96, "energy_of_bending_the_sheet_alone_eV": 1.58}, "path": {"about": "From above to below, in r²SCAN+rVV10, without the finer mesh. Energies count from the landing from above, and the images' include the smearing's entropy.", "steps": [{"minimum_eV": 0.0, "height_A": 2.27, "nearest_neighbours_A": {"C": [2.71, 2.71, 2.74, 2.74]}}, {"hop": "climbed", "top_eV": 2.34, "images_height_A": [2.27, 2.36, 2.23, 1.62, 0.08, -1.73, -2.24, -2.37, -2.26], "images_eV": [0.0, 0.07, 0.04, 0.8, 2.34, 0.62, 0.04, 0.08, 0.0], "images_cell_moment_muB": [1.0, 1.0, 1.0, 1.0, 1.0, 1.0, 1.0, 1.0, 1.0]}, {"minimum_eV": 0.0, "height_A": -2.27, "nearest_neighbours_A": {"C": [2.71, 2.71, 2.74, 2.74]}}], "crosses_this_far_from_the_axis_A": 0.4}, "structures": {"about": "Cartesian positions in Å, from r²SCAN+rVV10, of the guest and of 24 of the sheet's atoms about its way.", "cell": [[14.728, 0.0, 0.0], [-7.364, 12.755, 0.0], [0.0, 0.0, 14.0]], "empty": ["C -1.22 3.55 0.00", "C 0.00 2.89 -0.01", "C 2.47 -2.83 0.00", "C 2.51 -1.45 0.00", "C 2.51 1.45 -0.01", "C 3.69 0.72 0.00", "C 1.22 3.55 -0.01", "C 2.47 2.83 -0.01", "C 3.69 -0.72 0.00", "C -3.69 0.72 0.00", "C -2.47 -2.83 0.01", "C -1.22 -3.55 0.01", "C -3.69 -0.72 0.00", "C -2.51 -1.45 0.01", "C -2.50 1.45 0.00", "C -2.47 2.83 0.00", "C 0.00 -2.89 0.01", "C 1.22 -3.55 0.00", "H -1.57 -0.91 0.01", "H -1.57 0.91 0.00", "H 0.00 1.82 -0.01", "H 1.57 0.91 -0.01", "H 1.57 -0.91 0.00", "H 0.00 -1.82 0.01"], "landing_from_above": ["In -1.26 -2.18 2.11", "C -1.22 3.55 0.11", "C 0.00 2.89 0.16", "C 2.47 -2.83 -0.03", "C 2.50 -1.45 0.02", "C 2.51 1.45 0.15", "C 3.69 0.72 0.11", "C 1.22 3.55 0.14", "C 2.47 2.83 0.13", "C 3.68 -0.72 0.06", "C -3.69 0.72 -0.03", "C -2.47 -2.84 -0.22", "C -1.23 -3.56 -0.22", "C -3.69 -0.71 -0.10", "C -2.49 -1.43 -0.22", "C -2.50 1.44 0.02", "C -2.47 2.83 0.07", "C 0.00 -2.87 -0.23", "C 1.23 -3.55 -0.10", "H -1.59 -0.90 -0.50", "H -1.57 0.90 0.04", "H 0.00 1.82 0.20", "H 1.57 0.91 0.19", "H 1.57 -0.91 0.04", "H 0.02 -1.83 -0.50"], "top_of_the_path": ["In -0.29 -0.33 0.13", "C -1.21 3.58 0.45", "C 0.02 2.93 0.42", "C 2.48 -2.85 -0.57", "C 2.55 -1.47 -0.76", "C 2.52 1.48 -0.37", "C 3.70 0.74 -0.41", "C 1.23 3.56 0.12", "C 2.47 2.84 -0.09", "C 3.71 -0.71 -0.54", "C -3.71 0.72 0.58", "C -2.46 -2.85 0.10", "C -1.24 -3.56 -0.14", "C -3.70 -0.72 0.46", "C -2.50 -1.48 0.49", "C -2.56 1.48 0.82", "C -2.47 2.86 0.56", "C -0.03 -2.93 -0.50", "C 1.23 -3.57 -0.46", "H -1.81 -1.25 1.33", "H -1.71 1.02 1.31", "H 0.07 1.88 0.64", "H 1.58 0.98 -0.55", "H 1.67 -0.94 -1.10", "H -0.12 -2.05 -1.14"]}, "run_times": ["relaxation with r²SCAN+rVV10 in our DFT code (2 atoms): 4 s on 8 vCPUs (AMD EPYC).", "starting structures, relaxed by the learned potential PET-MAD-S 1.6 (72 atoms): 65 s on 4 vCPUs (AMD EPYC).", "r²SCAN+rVV10 relaxations in our DFT code, with searches for lower electronic states, 10 runs (72 to 73 atoms): 57 to 986 s each on 16 vCPUs (AMD EPYC).", "a search for resting places and paths, by the learned potential PET-MAD-S 1.6 (73 atoms): 554 s on 8 vCPUs (Intel Xeon).", "r²SCAN+rVV10 climbing elastic band in our DFT code, with a search for lower electronic states at its top, 2 runs (73 atoms): 1,591 to 2,042 s each on 16 vCPUs (AMD EPYC, Intel Xeon).", "single points in our DFT code, with searches for lower electronic states, by r²SCAN+rVV10, rev-vdW-DF2, RPBE, 4 runs (1 to 73 atoms): 174 to 498 s each on 16 vCPUs (AMD EPYC).", "HSE06+rVV10 single point in our DFT code, started from r²SCAN+rVV10's, with searches for lower electronic states, 4 runs (1 to 73 atoms): 26 to 37 s each on one H200.", "single points in our DFT code, with searches for lower electronic states, by r²SCAN+rVV10 (72 atoms): 241 s on 16 vCPUs (AMD EPYC).", "r²SCAN+rVV10 relaxation of the solid metal in our DFT code (1 atoms): 18 s on 8 vCPUs (AMD EPYC)."]}